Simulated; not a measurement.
{"formula": "Zn2MnCl6", "space_group": "C2/c", "property": "relaxed structure and formation energy", "method": {"name": "r²SCAN+U+rVV10 (U = 1.7 eV on Mn)", "program": "dft", "known_error": "On oxides and halides with a U in our tests, it missed measured formation enthalpies by 0.03 eV per atom and volumes by 2% on average. Its competing phases and elements may have used any of our builds. Put on one zero, their energies agreed within 0.13 meV per atom in nine of ten, but about one magnetic run in fifty ended in another state."}, "notes": ["A learned potential took the relaxation's first steps, and DFT finished it. No distortion of lower symmetry was looked for, except any that an order of spins or orbitals brings, so the crystal may be unstable against one.", "The hull is built from a list of measured and predicted phases of these elements, in the same method. Most of those were relaxed by a learned potential and then loosely by DFT, which in a few left the potential's cell as it was.", "The energies of the metals with a U, and of O₂, F₂ and Cl₂, each have a shift that is fitted to measured formation enthalpies.", "A label such as Cl1 counts that element's sites, in the structure's order.", "The formation energy is relative to hcp Zn, Mn's fitted energy and Cl₂'s fitted energy.", "Its gap is called direct or indirect in the zone of the magnetic cell, which is twice as large as the crystal's primitive cell and folds its bands.", "In our tests on five chlorides and bromides, the gap in r²SCAN with a U was up to 1.5 eV too narrow.", "r²SCAN+U+rVV10 can choose the wrong magnetic order, or give one to a crystal that really has none."], "caution": "Some of these results are doubtful; see the notes after them.", "structure": {"cell": {"a": 11.993, "b": 10.929, "c": 6.439, "beta": 100.22}, "sites": [["Zn", "8f", 0.188, 0.0832, 0.3145], ["Mn", "4e", 0, 0.3949, 0.25], ["Cl", "8f", 0.1158, 0.4221, 0.6224], ["Cl", "8f", 0.1285, 0.2503, 0.1241], ["Cl", "8f", 0.1257, 0.0863, 0.6255]], "relaxed_in": "r²SCAN+U+rVV10 (U = 1.7 eV on Mn)", "before_relaxation": {"source": "a calculated one from the Alexandria database", "space_group": "C2/c", "cell": {"a": 13.53, "b": 13.987, "c": 6.352, "beta": 114.97}, "sites": [["Zn", "8f", 0.2328, 0.0775, 0.3674], ["Mn", "4e", 0, 0.2752, 0.25], ["Cl", "8f", 0.0958, 0.3745, 0.576], ["Cl", "8f", 0.1087, 0.1831, 0.1163], ["Cl", "8f", 0.2066, 0.0728, 0.7019]]}}, "values": {"formation_energy_eV_per_atom": -1.425, "energy_above_hull_meV_per_atom": 19, "band_gap_eV": 4.08, "gap_is_direct": true, "least_direct_gap_eV": 4.08, "density_g_per_cm3": 3.19, "volume_Å3_per_atom": 23.07, "magnetic_order": "antiferromagnetic", "kind_of_order_is_decided_in_this_method": true, "net_moment_μB_per_formula_unit": 0.0, "dimensions_of_bonding": 3, "is_polar": false, "nearest_neighbours_Å": {"Zn–Cl": 2.24, "Mn–Cl": 2.44}, "neighbours": {"Zn": "4 Cl at 2.24 to 2.32 Å [ZnCl₄ tetrahedron]", "Mn": "6 Cl (2 at 2.44, 2 at 2.57 and 2 at 2.65 Å) [MnCl₆ octahedron, angles 81 to 99°]", "Cl1": "1 Zn at 2.32 Å and 2 Mn at 2.57 and 2.65 Å", "Cl2": "1 Zn at 2.24 Å and 1 Mn at 2.44 Å (Zn–Cl–Mn 120°)", "Cl3": "2 Zn at 2.26 and 2.27 Å (110° apart)"}, "shortest_distances_of_other_pairs_Å": {"Zn–Zn": 3.7, "Mn–Mn": 3.95}, "lowest_mixture_of_other_formulas": [{"formula": "ZnCl2", "space_group": "P4_2/nmc", "share_of_atoms": 0.667, "formation_energy_eV_per_atom": -1.349, "structure_is_from": "the Materials Project"}, {"formula": "MnCl2", "space_group": "R-3m", "share_of_atoms": 0.333, "formation_energy_eV_per_atom": -1.635, "structure_is_from": "the Materials Project"}], "energy_above_that_mixture_meV_per_atom": 19}, "notes_on_the_results": {"notes": ["The crystal's relaxation moved far from the starting structure.", "Through its 4 Cl, Zn shares corners with 2 Zn (Zn–Cl–Zn 110°) and 3 Mn. Through its 6 Cl, Mn shares edges with 2 Mn, and corners with 6 Zn.", "Occupations of the d shells' natural orbitals, out of 1 for each spin, with U = 1.7 eV on Mn: Mn, majority 1.00 × 3, 0.99 × 2 and minority 0.09 × 2, 0.03, 0.02 × 2."]}, "run_times": {"relaxation_and_ground_state": ["The learned potential PET-OMat, first guess at the structure, which DFT may not use (18 atoms): 10 s on 4 vCPUs (AMD EPYC).", "r²SCAN+U+rVV10 single point, 18 runs (spin-polarised): from 6 s (36 atoms, 8 k-points, light settings) to 63 s (36 atoms, 24 k-points, light settings) on 16 vCPUs, summing to 4.2 min.", "r²SCAN+U+rVV10 single point, 3 runs (18 atoms, spin-polarised, light settings): from 23 s to 30 s (both of those: 18 k-points) on 4 vCPUs (Intel Xeon), summing to 78 s.", "r²SCAN+U+rVV10 relaxation, 2 runs (18 atoms, spin-polarised): 9 s (30 k-points, 2 steps) and 41 s (18 k-points, 13 steps) on 16 vCPUs.", "r²SCAN+U+rVV10 single point with band energies, 2 runs (36 atoms, 48 k-points, spin-polarised): 27 s (bands at 15 k-points) and 93 s (bands at 60 k-points) on 16 vCPUs.", "Together these used 2.0 vCPU-hours."]}}